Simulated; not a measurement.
{"formula": "MgZnO2", "space_group": "Pmc2_1", "property": "a dopant's or impurity's charge states, levels and formation energy", "of": {"defect": "In on Mg's site"}, "series": ["Guests on Mg's site in MgZnO2 (Pmc2_1)", "In on Mg's site in different crystals"], "results": {"r²SCAN": {"method": {"name": "r²SCAN supercell at one k-point, searched from several starting structures in PBEsol, corrected for its size, and set against HSE06's band edges, with the energies of the states that are stable or nearly so from a larger supercell of 160 atoms", "program": "VASP 6.6.1 for the supercells and the alignment of the band edges, and our DFT code for the host's permittivities, gap in HSE06 and competing phases, with our own scripts for the search, the relaxations and the size correction", "known_error": "As it's run here, 16 levels of single donors were 0.12 eV from measured ones on average, or 39% of their mean depth. It gave no value for 4 more, which may be the harder ones. The tests of the method as it's run here weren't blind: the calculation, and our rules for which values count, were refined after results on those cases had been seen, though nothing was fitted to them. With earlier builds and no larger supercell, a blind test missed our pass mark on 20 donors, whose depths were 0.15 eV from measured ones on average (75% of the mean depth). Formation energies were checked only for 8 interstitial 3d metals in Si, and were 0.43 eV (16%) from measured ones on average, and mostly too low.", "formation_energies": "They are VASP's, all lowered by 0.17 eV, which is our DFT code's difference from it on single points at a charge of +1, each with its own elements. That is because VASP's PAW files here are lighter."}, "values": {"host_band_gap_in_HSE06_eV": 3.87, "stable_charges": [1, 0], "further_charges_may_be_stable": true, "transition_levels": [{"charges": "+1/0", "above_valence_band_eV": null, "below_conduction_band_eV": null}], "formation_energy_with_fermi_level_at_valence_band_top_eV": {"+1": -2.75, "0": null, "-1": 5.19}, "formation_energy_with_fermi_level_in_mid_gap_eV": -0.82, "growth_for_these_energies": {"favours_the_defect": "most", "chemical_potentials_from_elements_at_0_K_eV": {"In": -0.02, "Mg": -2.87}, "in_equilibrium_with": ["the phases into which the crystal would decompose, in its place", "solid InO from Alexandria", "solid MgO from the Materials Project"]}, "unpaired_electrons": {"+1": 0, "0": 1}}, "bader_charges": {"method": "Bader's partition of r²SCAN's density in our DFT code, on VASP's structures and spins, in units of e. They are usually much smaller than formal charges.", "by_the_cell's_charge": {"+1": {"guest": 1.84, "atom_that_it_replaces": 1.74, "nearest_neighbours": [{"element": "O", "count": 4, "mean_charge": -1.37, "in_the_perfect_crystal": -1.5}]}}}, "second_code": {"method": "Our DFT code repeated the stable states in r²SCAN as single points on VASP's structures and spins, with its own PAW files and its own energies of the elements. It then searched each for a lower electronic state, with the spin free and the atoms held. The structures, the band edges, any change in a larger supercell and any hydrogen-like estimate are taken from the first calculation, so those aren't checked. For a localised carrier only the closed shell at its structure was repeated, since its energy is taken from that.", "formation_energy_from_the_elements_in_mid_gap": {"VASP_eV": 2.21, "dft_eV": 2.04, "difference_as_percent": -7.7}, "search_by_charge": {"+1": "It found no state more than 0.05 eV lower."}}}, "HSE06": {"method": {"name": "HSE06 supercell at one k-point, with the atoms relaxed from where r²SCAN left them after a search in PBEsol, and corrected for its size, with r²SCAN's changes of energy in a larger supercell of 160 atoms", "program": "Our DFT code, after the semilocal runs in VASP 6.6.1, with our own scripts for the search, the relaxations and the size correction", "known_error": "As it's run here, 19 levels of single donors were 0.10 eV from measured ones on average, or 32% of their mean depth. It gave no value for 1 more, which may be the harder ones. The tests of the method as it's run here weren't blind: the calculation, and our rules for which values count, were refined after results on those cases had been seen, though nothing was fitted to them. With an earlier build of VASP, no larger supercell and the atoms held, a blind test missed our pass mark on 20 donors, whose depths were 0.13 eV from measured ones on average (59% of the mean depth)."}, "values": {"host_band_gap_eV": 3.87, "stable_charges": [1, 0], "further_charges_may_be_stable": true, "transition_levels": [{"charges": "+1/0", "above_valence_band_eV": null, "below_conduction_band_eV": null}]}}, "DD-RSH-CAM": {"method": {"name": "DD-RSH-CAM supercell at one k-point, with the atoms relaxed from where r²SCAN left them after a search in PBEsol, and corrected for its size, with r²SCAN's changes of energy in a larger supercell of 160 atoms", "program": "Our DFT code, after the semilocal runs in VASP 6.6.1, with our own scripts for the search, the relaxations and the size correction", "known_error": "As it's run here, 20 levels of single donors were 0.15 eV from measured ones on average, or 50% of their mean depth, and mostly too deep. The tests of the method as it's run here weren't blind: the calculation, and our rules for which values count, were refined after results on those cases had been seen, though nothing was fitted to them. With an earlier build of VASP, no larger supercell and the atoms held, a blind test missed our pass mark on 17 donors, whose depths were 0.19 eV from measured ones on average (79% of the mean depth)."}, "values": {"host_band_gap_eV": 5.73, "stable_charges": [1, 0, -1], "further_charges_may_be_stable": true, "transition_levels": [{"charges": "+1/0", "above_valence_band_eV": 5.33, "below_conduction_band_eV": 0.4}, {"charges": "0/-1", "above_valence_band_eV": 5.67, "below_conduction_band_eV": 0.06}]}}}, "formation_energy_from_the_elements_in_mid_gap": {"about": "The guest comes from its element at 0 K, and any atom that it replaces returns to its own, so no compound limits their chemical potentials. The Fermi level is in the middle of HSE06's gap, and each method has its own lowest charge there. The elements have r²SCAN's structures and magnetic orders in each method, but for weak moments and moves worth under 0.05 eV, and any change that r²SCAN found in a larger supercell is added in each. Unless it's noted otherwise, the r²SCAN and rev-vdW-DF2 values are VASP's, shifted by our DFT code's difference from it on single points in r²SCAN. The HSE06 value comes from the same code and supercells as its levels, with no dispersion forces. The rev-vdW-DF2 value comes from single points in VASP on r²SCAN's structures and spins, at each charge within 0.5 eV of the lowest in r²SCAN. HSE06's and rev-vdW-DF2's formation energies haven't been checked against measurements.", "r²SCAN": {"program": "VASP, shifted towards our DFT code", "charge": 1, "energy_eV": 2.04}, "HSE06": {"program": "our DFT code", "charge": 1, "energy_eV": 2.12, "by_charge_with_fermi_level_at_valence_band_top_eV": {"+1": 0.19}}, "rev-vdW-DF2": {"program": "VASP, shifted towards our DFT code", "charge": 1, "energy_eV": 2.27}, "agreement": {"on_the_sign": "they agree", "spread_eV": 0.23, "spread_as_percent_of_the_mean_size": 11}}, "explaining_quantities": {"about": "These are for the first supercell, and the charges that came out stable, except those whose energy is only an estimate. Each functional relaxes from the last one's structure, and stops once it's predicted to gain under 8 meV more (16 in r²SCAN, after its first step), so distances may be a few hundredths of an Å off its own minimum, or still the last one's. One k-point can split bonds that should be equal, by as much as 6% for a soft centre in a narrow gap, and so a splitting of that size doesn't show a real distortion. A guest's move off its site may be false too. Orbitals are Kohn–Sham ones at the supercell's one k-point, which misses the band edges, and count from that functional's own valence-band top with no correction for the cell's charge, so they aren't transition levels. The nearest atoms needn't all be bonded.", "host_band_edges_on_r²SCAN's_structure_with_the_mean_potentials_aligned": {"r²SCAN": {"valence_band_top_eV": 0.0, "conduction_band_bottom_eV": 2.66}, "HSE06": {"valence_band_top_eV": -0.92, "conduction_band_bottom_eV": 2.95}}, "host_static_permittivity_in_r²SCAN_principal_values": [6.5, 6.9, 7.7], "r²SCAN": {"moments_and_shares": "within VASP's atomic spheres", "nearest_atoms_of_the_replaced_atom_Å": {"O": [1.96, 1.96, 1.97, 1.97]}, "by_charge": {"+1": {"nearest_atoms_Å": {"O": [2.05, 2.05, 2.06, 2.08]}, "guest_off_its_site_Å": 0.03, "largest_move_of_a_host_atom_Å": 0.12, "the_cell's_moment_μB": 0, "highest_filled_orbital": {"eV": -0.11, "percent_on_the_guest": 0}, "lowest_empty_orbital": {"eV": 3.13, "percent_on_the_guest": 12}}, "0": {"is_settled": false, "nearest_atoms_Å": {"O": [2.16, 2.17, 2.18, 2.2]}, "guest_off_its_site_Å": 0.03, "largest_move_of_a_host_atom_Å": 0.25, "percent_of_the_trapped_carrier_on_the_guest": 28}}}, "HSE06": {"moments_and_shares": "Hirshfeld's and Voronoi's, in our DFT code", "nearest_atoms_of_the_replaced_atom_Å": {"O": [1.96, 1.96, 1.97, 1.98]}, "by_charge": {"+1": {"nearest_atoms_Å": {"O": [2.04, 2.04, 2.05, 2.07]}, "guest_off_its_site_Å": 0.03, "largest_move_of_a_host_atom_Å": 0.09, "the_cell's_moment_μB": 0, "highest_filled_orbital": {"eV": -0.11, "percent_on_the_guest": 0}, "lowest_empty_orbital": {"eV": 4.39, "percent_on_the_guest": 8}}}}, "DD-RSH-CAM": {"moments_and_shares": "Hirshfeld's and Voronoi's, in our DFT code", "nearest_atoms_of_the_replaced_atom_Å": {"O": [1.96, 1.96, 1.96, 1.97]}, "by_charge": {"+1": {"nearest_atoms_Å": {"O": [2.03, 2.03, 2.04, 2.06]}, "guest_off_its_site_Å": 0.03, "largest_move_of_a_host_atom_Å": 0.09, "the_cell's_moment_μB": 0, "highest_filled_orbital": {"eV": -0.16, "percent_on_the_guest": 0}, "lowest_empty_orbital": {"eV": 6.27, "percent_on_the_guest": 8}}, "0": {"nearest_atoms_Å": {"O": [2.08, 2.08, 2.08, 2.11]}, "guest_off_its_site_Å": 0.01, "largest_move_of_a_host_atom_Å": 0.13, "the_cell's_moment_μB": 1, "moment_on_the_guest_μB": 0.15, "highest_filled_orbital": {"eV": 4.86, "percent_on_the_guest": 14}, "lowest_empty_orbital": {"eV": 6.3, "percent_on_the_guest": 8}}, "-1": {"nearest_atoms_Å": {"O": [2.19, 2.19, 2.2, 2.77]}, "guest_off_its_site_Å": 0.09, "largest_move_of_a_host_atom_Å": 0.89, "the_cell's_moment_μB": 0, "highest_filled_orbital": {"eV": 3.73, "percent_on_the_guest": 35}, "lowest_empty_orbital": {"eV": 6.88, "percent_on_the_guest": 6}}}}}, "structure": {"host": {"relaxed_in": "r²SCAN", "relaxed_by": "our DFT code", "cell": {"a": 3.265, "b": 5.614, "c": 5.153}, "sites": [["Mg", "2a", 0, 0.1706, 0], ["Zn", "2b", 0.5, 0.333, 0.5002], ["O", "2a", 0, 0.1638, 0.6163], ["O", "2b", 0.5, 0.3324, 0.1146]], "starting_structure": "an ordered model of a disordered alloy, made by putting other elements into a structure from the Materials Project or the Crystallography Open Database and relaxing it with the learned potential PET-OMat"}, "defect_in_r²SCAN": {"supercell_vectors_Å": [[-6.529, 5.614, 5.153], [-6.529, 5.614, -5.153], [-6.529, -5.614, 5.153]], "the_16_nearest_atoms_from_the_guest_by_charge_Å": {"+1": [["O", 1.71, 0.96, 0.59], ["O", -1.71, 0.97, 0.59], ["O", 0.0, -1.97, 0.61], ["O", 0.0, -0.03, -2.08], ["O", 0.0, -0.03, 3.07], ["Zn", 1.67, 0.94, 2.62], ["Zn", -1.67, 0.94, 2.62], ["Mg", 0.0, -1.95, 2.6], ["Zn", 1.67, 0.95, -2.66], ["Zn", -1.68, 0.95, -2.66], ["Mg", 0.0, -1.94, -2.67], ["Zn", 1.65, 2.87, -0.05], ["Zn", -1.65, 2.87, -0.05], ["Mg", -3.32, 0.0, -0.04], ["Mg", 3.32, 0.0, -0.04], ["Zn", -1.68, -2.87, -0.05]], "0, not settled": [["O", -1.78, 1.01, 0.69], ["O", 1.79, 1.01, 0.7], ["O", 0.0, -2.06, 0.74], ["O", -0.01, -0.05, -2.2], ["Zn", 1.66, 0.94, -2.58], ["Zn", -1.68, 0.94, -2.58], ["O", -0.01, -0.04, 3.25], ["Mg", 0.0, -1.97, -2.61], ["Zn", 1.63, 0.93, 2.68], ["Zn", -1.64, 0.93, 2.67], ["Zn", 1.64, 2.84, 0.01], ["Zn", -1.64, 2.85, 0.02], ["Zn", 1.66, -2.84, 0.01], ["Zn", -1.67, -2.84, 0.01], ["Mg", 3.3, 0.0, 0.02], ["Mg", -3.3, 0.0, 0.01]]}}}, "notes": {"on all the methods": ["Charges from +1 to −1 were calculated, in a supercell of 64 atoms whose images lie 10.0 Å apart. There, at one mean-value k-point, away from Γ, VASP relaxed 21 defect structures with PBEsol, and then, with r²SCAN, the best at each charge that the defect held. A relaxation stops, often at its first step in the second functional, once it is predicted to gain under 4 meV more in the first or 8 meV in the second (16 after its first step), and that gain is counted. One that runs out of steps may have up to 50 meV left. The size correction (after Kumagai and Oba) uses a static permittivity of 6.5 to 7.7 by axis. Of the structures in PBEsol, 4 began from random distortions, at a charge of +1. Where PBEsol left other forms near the best there, the lowest few were relaxed in r²SCAN too. Last, three in PBEsol began from the best structure of a nearby charge. That stage found no clearly lower state that is counted.", "At a charge of −1 the extra electrons spread widely from each of the search's usual starting structures that settled in PBEsol, whose conduction band lies too low. So four distorted starting structures were relaxed again at a k-point where that band lies 1.02 eV higher. The lowest structure that kept those electrons localised was relaxed in r²SCAN at the usual k-point, and kept them there too.", "Only the nearest neighbours are listed, so longer bonds may be left out.", "Every value leaves out spin–orbit coupling, which in r²SCAN hardly changes the host's gap.", "The host was relaxed with its symmetry kept. On a coarser k-mesh that both codes took, VASP's gap with the supercell's PAW files differs from our DFT code's in HSE06 by −0.040 eV (−1.0%), and in DD-RSH-CAM by −0.059 eV (−1.0%). The conduction-band bottom is set by our DFT code's gap, so depths below it from VASP's cells would change by as much against VASP's own.", "DD-RSH-CAM's share of exact exchange comes from the electronic permittivity in r²SCAN, and wasn't made self-consistent. Fitted to the screening in the random-phase approximation on r²SCAN's bands, its inverse range is 1.39 Å⁻¹.", "The search can still miss a lower structure. In 91 settled defects of a random sample, twelve further random starting structures at each charge that they held lowered the least energy at some Fermi level by over 0.1 eV in 11, in r²SCAN's first supercell. The median of those falls was 0.4 eV (17% of the gap), and the largest 1.9 eV. Counting unstable charges too, 27 of 424 states fell by over 0.1 eV. This record's values include no such further random structures.", "To scale any error here, 0.1 eV is 2.6% of this crystal's gap in HSE06. The tests and other runs of ours that the methods' notes cite mostly used earlier builds of the programs."], "on r²SCAN": ["Aligned by the mean electrostatic potential, HSE06's valence-band top lies 0.92 eV below r²SCAN's, and its conduction-band bottom 0.29 eV above r²SCAN's, whose gap is 2.66 eV with the supercell's settings. Unless it is said below, a deep level stays put while those edges move, so its depth changes by that edge's shift.", "With r²SCAN, VASP also relaxed the states that are stable or nearly so in a larger supercell, of 160 atoms whose images lie 13.1 Å apart, and corrected them likewise. That changed their energies by −0.02 eV at +1 and −0.08 eV at 0 with the electron trapped. The results include those changes, while the structures are the first cell's. Any other charge takes the change of the nearest one that was repeated without a trapped carrier. Counting from the valence-band top, the first cell alone gave (+1/0) at 3.53 eV. Not all of that is settled.", "It isn't known whether the defect can turn negative.", "At a charge of +1, it has 4 O at 2.05 to 2.08 Å, where Mg had 4 O at 1.97 Å. At a charge of 0 the defect has the localised electron. 28% of its orbital is on one In, with 39% in all on four O nearby. The In's 4 bonds to O, of 2.05 to 2.08 Å, lengthen by 0.12 Å.", "At a charge of −1 it or the atoms near it can rearrange, but the best such structure that was found misses being stable by 0.60 eV where it comes nearest: it has 4 O at 2.20 to 2.68 Å, where Mg had 4 O at 1.97 Å, and one O atom has moved 0.8 Å away from the defect's site.", "These energies put the crystal 51 meV per atom above its competing phases of other formulas, so it is taken as level with them, which narrows the chemical potentials' range or fixes them.", "The following capture's numbers are only for information, and aren't settled, since the energy of one of its two charges isn't. At a charge of 0 the defect can capture a hole from the valence-band top, which frees 3.47 eV. Its luminescence isn't settled, since its relaxation energy depends too much on the supercell, so these numbers are only for information. The atoms then move, by 1.7 amu^½ Å in mass-weighted distance, and give 0.62 eV to phonons, so the emission peaks at 2.85 eV. That relaxation includes its change of −0.40 eV from the first supercell to the larger one in r²SCAN. Of the first supercell's 1.02 eV, 0.35 eV is the correction for the cell's size, mostly for the ions' polarisation beyond it. The motion and its forces are only those within the cell. By the forces that set off that motion, the phonons' mean energy is 61 meV, and so the Huang–Rhys factor is 10. That makes the band 0.46 eV wide at half its height in the cold, and 0.51 eV at 300 K. The two states' parabolas cross 3.2 eV up, which is the classical barrier to capture without light. Any error in HSE06's gap passes into these energies.", "At a charge of 0 the electron is loosely trapped. In our tests such ones came out up to 1.1 eV deeper than in HSE06, so that charge's energy and levels aren't settled.", "These numbers aren't settled, and are only for information. With the Fermi level at the valence-band top, the formation energy came out at 0.72 eV at a charge of 0. A localised carrier's energy is from an orbital of the distorted cell without it, and moves with its band edge from r²SCAN to HSE06. Counted from the valence-band top, the runs put the level (+1/0) at 3.47 eV.", "O₂ is taken as no richer than at 1000 K and 1 bar, and all else is at 0 K. With the Fermi level less than 2.75 eV above the valence-band top its energy is below zero, so it would form until it had pushed the Fermi level back. No growth is in equilibrium with so unstable a crystal. ", "HSE06 often makes so wide a gap too narrow, by a few tenths of an eV or, in the widest, by over 2 eV, so levels may lie further from one edge or both than is given, and one just inside the true gap may be missed. The edges' error also passes into the formation energies of charged states, and of those with a shallow or localised carrier.", "The chemical potentials rest on energies at 0 K in r²SCAN, by our DFT code, of the elements, the host and any competing phases, each relaxed within its symmetry and searched for lower magnetic states in small cells. Those phases were picked from lists of known and predicted crystals by earlier calculations and learned potentials' estimates, so one may have been missed. Unmeasured cells that seem to be only the host with a little of the guest weren't counted.", "The formation energy depends only on the difference between the two chemical potentials, and other pairs may give the same.", "The potentials depend on a compound of which our lists have no measured structure. If it isn't really so stable, the defect would usually cost less."], "on HSE06": ["Our DFT code then relaxed the perfect cell and four of the defect's structures in HSE06, on the same lattice. The perfect cell's atoms moved by up to 0.01 Å, which gained 0.01 eV, and the defect's structures were given the same moves beforehand. The valence-band top and the gap of 3.87 eV are HSE06's by our DFT code for the crystal's own cell, whose atoms were relaxed likewise, but on a k-mesh and with its symmetry kept. That hardly changed the gap.", "At each structure's end our DFT code searched for a lower electronic state, with the net spin free. The atoms were held in that search, so it can miss a state that is lower only once they have moved. For the states that count it found none more than 0.03 eV lower.", "With r²SCAN, VASP also relaxed the states that are stable or nearly so in a larger supercell, of 160 atoms whose images lie 13.1 Å apart, and corrected them likewise. That changed their energies by −0.02 eV at +1 and −0.08 eV at 0. HSE06 wasn't run in that cell, and its energies at those charges are given the same changes. Any other charge takes the change of the nearest one that was repeated without a trapped carrier. Where its own electron is spread and not trapped, that state takes the change of the one without it.", "As the Fermi level rises through the gap, the defect's charge goes from +1 to 0. (+1/0) isn't settled: at a charge of 0, the study in r²SCAN, with self-interaction taken out, traps its electron, and the hybrid binds it less than that study does, and by under 0.6 eV if at all, starting from a structure from that study. It isn't known whether the defect can turn negative.", "Counting from the valence-band top, the study from r²SCAN's energies, in the same gap, has (+1/0) at 3.47 eV. That study's energy at a charge of 0 isn't plain r²SCAN's, whose self-interaction tends to spread a carrier. The trapped electron's energy is taken from its orbital, as calculated in the same structure without that carrier. Not all of that study's levels are settled.", "At a charge of +1, it has 4 O at 2.05 Å, where Mg had 4 O at 1.97 Å.", "At a charge of −1 it can rearrange, but the best such structure that was found misses being stable by 0.52 eV where it comes nearest: it has 4 O at 2.20 to 2.68 Å, where Mg had 4 O at 1.97 Å, and one O atom has moved 0.8 Å away from the defect's site.", "The defect's own relaxation in HSE06 gained 0.02 eV at +1 and 0.02 eV at −1. With self-interaction taken out, the study in r²SCAN traps an electron 0.39 eV from the conduction-band bottom, at a charge of 0. Methods can differ by half an eV or more on such a carrier, even on one structure.", "These further numbers aren't settled. A state at a charge of 0 isn't counted, since a carrier is bound less than in r²SCAN with its self-interaction taken out. If it is counted, then by HSE06's own states, at +1, 0 and −1, (+1/0) lies 0.02 eV inside the conduction band.", "No starting structure put a second electron into the first one's distortion, so a state with two may lie lower than any here, which would deepen its level or add one.", "HSE06 often makes so wide a gap too narrow, by a few tenths of an eV or, in the widest, by over 2 eV, so levels may lie further from one edge or both than is given, and one just inside the true gap may be missed."], "on DD-RSH-CAM": ["Our DFT code then relaxed the perfect cell and four of the defect's structures in DD-RSH-CAM, on the same lattice. The perfect cell's atoms moved by up to 0.01 Å, which gained 0.01 eV, and the defect's structures were given the same moves beforehand. The valence-band top and the gap of 5.73 eV are DD-RSH-CAM's by our DFT code for the crystal's own cell, whose atoms were relaxed likewise, but on a k-mesh and with its symmetry kept. That widened the gap by 0.01 eV. DD-RSH-CAM's share of exact exchange falls from 100% at short range to 30% at long range, which is the inverse of the crystal's electronic permittivity, and is half way between at 0.3 Å.", "At each structure's end our DFT code searched for a lower electronic state, with the net spin free. The atoms were held in that search, so it can miss a state that is lower only once they have moved. For the states that count it found none more than 0.03 eV lower.", "With r²SCAN, VASP also relaxed the states that are stable or nearly so in a larger supercell, of 160 atoms whose images lie 13.1 Å apart, and corrected them likewise. That changed their energies by −0.02 eV at +1 and −0.08 eV at 0. DD-RSH-CAM wasn't run in that cell, and its energies at those charges are given the same changes. Any other charge takes the change of the nearest one that was repeated without a trapped carrier. Where its own electron is spread and not trapped, that state takes the change of the one without it.", "Counting from the valence-band top, the study from r²SCAN's energies, in HSE06's gap of 3.9 eV, has (+1/0) at 3.47 eV. That puts (+1/0) 0.39 eV below HSE06's conduction-band bottom. That study's energy at a charge of 0 isn't plain r²SCAN's, whose self-interaction tends to spread a carrier. The trapped electron's energy is taken from its orbital, as calculated in the same structure without that carrier. Not all of that study's levels are settled.", "At a charge of +1, it has 4 O at 2.04 Å, where Mg had 4 O at 1.97 Å. At a charge of 0, with one unpaired electron, it has 4 O at 2.08 to 2.11 Å, where Mg had 4 O at 1.97 Å. At a charge of −1, it has 3 O at 2.20 Å, where Mg had 4 O at 1.97 Å (of which 1 O is now 2.77 Å away), and one O atom has moved 0.9 Å away from the defect's site.", "The defect's own relaxation in DD-RSH-CAM gained 0.03 eV at +1, 0.18 eV at 0 and 0.04 eV at −1. With self-interaction taken out, the study in r²SCAN traps an electron 0.39 eV from the conduction-band bottom, at a charge of 0. Methods can differ by half an eV or more on such a carrier, even on one structure.", "Of that relaxation, 0.30 eV is the correction for the cell's size, mostly for the ions' polarisation beyond it. The motion and its forces are only those within the cell. By the forces that set off that motion, the phonons' mean energy is 71 meV, and so the Huang–Rhys factor is 6.3. That makes the band 0.42 eV wide at half its height in the cold, and 0.45 eV at 300 K. The two states' parabolas cross 13.3 eV up, which is the classical barrier to capture without light. Any error in DD-RSH-CAM's gap passes into these energies. Stiff modes rule the phonons' mean energy, so the Huang–Rhys factor is a lower bound. This hybrid's light, as it's calculated here, wasn't checked against measurement.", "No starting structure put a second electron into the first one's distortion, so a state with two may lie lower than any here, which would deepen its level or add one.", "The level (0/−1) lies so near the conduction-band bottom that the charge −1 may not be stable. In our tests on oxides of Zn, Cd or main-group metals, DD-RSH-CAM's gap was usually wider than the measured one, in nine of them by 0.7 eV on average. So this gap may be too wide, and levels may lie nearer one edge or both than is given."]}, "run_times": ["HSE06 single point, with a search for lower states, in our DFT code (64 atoms): 159 s on 8 vCPUs (AMD EPYC).", "HSE06 relaxation, with a search for lower states, in our DFT code, 5 runs (64 atoms): 133 to 603 s each on 8 vCPUs (AMD EPYC, Intel Xeon).", "HSE06 band edges of the host in our DFT code (8 atoms): 12 s on 16 vCPUs (AMD EPYC).", "HSE06 relaxation of the host's own cell in our DFT code (8 atoms): 16 s on 8 vCPUs (AMD EPYC).", "HSE06 band edges of the host in our DFT code (8 atoms): 24 s on 8 vCPUs (AMD EPYC).", "DD-RSH-CAM single point, with a search for lower states, in our DFT code, 2 runs (64 atoms): 100 to 240 s each on 8 vCPUs (AMD EPYC).", "DD-RSH-CAM relaxation, with a search for lower states, in our DFT code, 5 runs (64 atoms): 191 to 1,866 s each on 8 vCPUs (AMD EPYC, Intel Xeon).", "DD-RSH-CAM band edges of the host in our DFT code (8 atoms): 14 s on 16 vCPUs (AMD EPYC).", "DD-RSH-CAM relaxation of the host's own cell in our DFT code (8 atoms): 81 s on 8 vCPUs (Intel Xeon).", "DD-RSH-CAM band edges of the host in our DFT code (8 atoms): 54 s on 8 vCPUs (Intel Xeon).", "HSE06 single point of a reference in our DFT code, 2 runs (1 to 2 atoms): 24 to 26 s each on 8 vCPUs (AMD EPYC).", "r²SCAN single point, with a search for lower states, in our DFT code, 3 runs (64 atoms): 29 to 47 s each on 8 vCPUs (AMD EPYC).", "r²SCAN single point of a reference in our DFT code, 2 runs (1 to 2 atoms): 4 s each on 8 vCPUs (AMD EPYC)."]}